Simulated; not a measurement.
{"material": "amorphous Ti₇₃Pb₂₇ oxide", "nominal_atomic_percent": {"O": 63.37, "Pb": 9.89, "Ti": 26.74}, "how_its_cells_were_made": "The learned potential PET-MAD-S 1.6 cooled 6 melts of about 101 atoms (starting temperature 3100 to 3800 K) at 69 to 83 K/ps, with its pressure corrected to DFT's, to 45% of their starting temperature, and then to 300 K in a few ps. VASP, in r²SCAN+rVV10 without spin, then relaxed each glass's atoms and volume at 0 K. Springs kept the hot anions from pairing. So fast a quench leaves more disorder than a real glass has, and the composition may really crystallise or unmix.", "cells": 6, "density": {"method": "The volume that VASP's r²SCAN+rVV10 gave after the learned potential's quench.", "known_error": "It was 4% from the measured density (root mean square) in 45 oxide glasses and dense films.", "g_per_cm3": 5.51}, "thermal_conductivity": {"method": "Calculated by the harmonic theory of Allen and Feldman, in r²SCAN+rVV10 without spin, by our plane-wave PAW DFT code. That relaxed each cell's atoms again at its volume, to 0.003 eV/Å, and found its force constants by perturbation theory, at 500 eV and Γ. They were interpolated to 4×4×4 wavevectors, with the long-ranged forces of the Born charges. A mode's diffusivity sums its couplings to the others by the heat flux, and we gave that sum's delta function a Gaussian's standard deviation of 1.1 meV, which is four spacings of the lower half of the modes. The modes have Bose–Einstein statistics, and the structure is frozen at every temperature. Anharmonicity, the long free paths of sound waves, any electrons' heat and a film's interfaces are left out.", "known_error": "It usually reads low, and it failed its check on films. For about 55 bulk oxide glasses at room temperature, it gave a median 0.8 of the measured value, and 0.65 to 1.1 for eight in ten. About a quarter of those were measured as diffusivities, which we multiplied by our own heat capacities. For 19 oxide and nitride films the median was 0.8 too, but that range was 0.5 to 1.6, and it predicted the changes between one laboratory's films no better than assuming none. In–Zn and In–Ga–Zn oxides read 0.45 to 0.75, and no oxide of Hf or Zr could be checked. Other temperatures are nearly unchecked, and the cold values can be much lower still, as Si₃N₄'s was at 100 K.", "numerical_tests": "In tests on three to fourteen oxide cells each, other k-points, a higher cutoff or HSE06 moved the value at 300 K by under 2%. Twice the atoms moved Al₂O₃'s by 2%, and SiO₂'s by −1 ± 8%. VASP's force constants, with our own sum, agreed within 3% in two cells.", "cautions": ["Some of these results are doubtful; see the notes after them."], "at_300_k_w_per_m_k": 0.847, "its_standard_error_over_the_cells": 0.01, "by_cell_at_300_k_w_per_m_k": {"1": 0.854, "2": 0.895, "3": 0.818, "4": 0.85, "5": 0.807, "6": 0.859}, "thermal_diffusivity_at_300_k_mm2_per_s": 0.353, "by_temperature_w_per_m_k": {"100 K": 0.384, "150 K": 0.56, "200 K": 0.689, "250 K": 0.781, "300 K": 0.847, "400 K": 0.93, "500 K": 0.976, "600 K": 1.0}, "notes_on_the_results": {"cautions": ["In cells 1, 3, 4 and 5, some interpolated modes away from Γ are imaginary, and are left out."]}}, "minimum_thermal_conductivity": {"method": "Cahill and Pohl's formula, for comparison, with the speeds of sound from Voigt's averages of VASP's r²SCAN+rVV10 elastic constants. For those a learned potential proposed how the ions follow a strain.", "known_error": "For about 75 oxides and nitrides, the value at 300 K was a median 1.0 times the measured one, and 0.7 to 1.6 for eight in ten. Such cells' Young's moduli average about a fifth under the measured ones, so the speeds are probably a tenth low.", "longitudinal_and_transverse_speeds_km_per_s": [4.55, 2.42], "at_300_k_w_per_m_k": 0.86, "at_high_temperature_w_per_m_k": 0.94}, "thermodynamics": {"method": "Our harmonic sums over the same r²SCAN+rVV10 modes of our DFT code, at constant volume.", "known_error": "They weren't checked against measurements. They leave out anharmonicity, expansion, the glass transition and the configurational entropy.", "heat_capacity_j_per_g_k": {"100 K": 0.186, "150 K": 0.275, "200 K": 0.345, "250 K": 0.397, "300 K": 0.435, "400 K": 0.484, "500 K": 0.512, "600 K": 0.529}, "vibrational_entropy_at_300_k_j_per_k_and_mole_of_atoms": 21.1, "zero_point_energy_mev_per_atom": 67.3}, "vibrations": {"method": "Our sums over the same harmonic r²SCAN+rVV10 modes and Allen–Feldman diffusivities of our DFT code, with the cells pooled. A participation ratio is 1 where all atoms share a mode's energy equally.", "known_error": "They weren't checked against measurements. In four cells of various glasses, VASP's wavenumbers agreed within about 5 cm⁻¹ (root mean square). So small a cell describes the lowest band poorly, and overstates a localised mode's participation ratio.", "columns": ["per cent of the modes", "their mean diffusivity in mm²/s", "per cent of the conductivity at 300 K", "their mean participation ratio at Γ", "per cent of the infrared intensity at Γ, by the Born charges of every cell"], "by_wavenumber_per_cm": {"0 to 50": [4.0, 0.407, 6.0, 0.07, 0.3], "50 to 100": [8.6, 0.291, 9.2, 0.15, 1.7], "100 to 150": [7.2, 0.429, 11.2, 0.42, 2.5], "150 to 200": [8.0, 0.43, 12.2, 0.42, 3.7], "200 to 250": [8.6, 0.394, 11.5, 0.43, 5.5], "250 to 300": [8.4, 0.386, 10.5, 0.44, 9.1], "300 to 350": [7.9, 0.368, 8.9, 0.44, 9.3], "350 to 400": [7.2, 0.336, 6.9, 0.42, 9.8], "400 to 450": [6.8, 0.318, 5.8, 0.37, 8.5], "450 to 500": [6.4, 0.292, 4.6, 0.35, 10.6], "500 to 550": [5.5, 0.288, 3.6, 0.34, 10.1], "550 to 600": [4.9, 0.282, 2.9, 0.31, 9.1], "600 to 650": [4.2, 0.292, 2.3, 0.31, 7.6], "650 to 700": [2.9, 0.295, 1.4, 0.3, 4.8], "700 to 750": [2.7, 0.303, 1.2, 0.28, 2.5], "750 to 800": [2.9, 0.261, 1.0, 0.24, 2.3], "800 to 850": [2.3, 0.238, 0.7, 0.17, 1.6], "850 to 900": [1.4, 0.155, 0.2, 0.09, 1.1], "900 to 950": [0.1, 0.031, 0.0, 0.07, 0.0]}}, "dielectric_response": {"method": "Perturbation theory in r²SCAN+rVV10 by our DFT code, on a shifted 2×2×2 mesh, with the ions' part from the harmonic modes at Γ. One soft mode can dominate that part in a cell, so these are medians over every cell.", "known_error": "These weren't themselves checked against measurements. In 356 oxide cells both constants were a median 2% above those of a method in VASP, whose static constant erred by about 25% against measured oxides. That one was 1.6 to 1.8 times too high for five of nine films with much La or Zr, and only 0.4 to 0.6 of the four highest measured constants, those of Nb₂O₅, SrTa₂O₆, LaLuO₃ and a bismuth borate.", "electronic_dielectric_constant": 5.39, "static_dielectric_constant": 32.8, "mean_born_charges_e": {"O": -2.66, "Pb": 3.39, "Ti": 5.05}}, "run_times": ["r²SCAN+rVV10 relaxation, perturbation theory with a field and Allen–Feldman sums in our DFT code, 6 runs (101 atoms): 558 to 709 s each on 16 vCPUs (AMD EPYC)."]}